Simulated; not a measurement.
{"formula": "BiRhSe", "space_group": "P2_13", "property": "point defect", "of": {"defect": "interstitial H"}, "method": {"name": "HSE06 supercell at one k-point, with the atoms held where r²SCAN left them after a search in PBEsol, and corrected for its size", "program": "VASP 6.6.1, with our DFT code for the band gap and the permittivities, and pydefect 0.10.1 for the correction", "known_error": "Hydrogen's levels were 0.09 eV from measured ones on average in eight semiconductors."}, "notes": ["This method can miss carriers that trap themselves on low-spin Co in its oxides, so it may miss one on Rh here, and a shallow level may in truth be deep.", "Only a few of its possible places were calculated, so a lower one may have been missed. Only the nearest neighbours are listed, so longer bonds may be left out.", "A shallow level's depth isn't the hybrid's own, since the model takes its mass and permittivity from the study in r²SCAN.", "The remaining notes are on the crystal's structure and ground state.", "The ground state's two gaps alone don't show whether spin–orbit coupling has inverted the bands.", "Without spin–orbit coupling, the gap in r²SCAN of a compound of Pb, Bi or Po can be far wider than the real one, as it is in PbTe and Bi₂Te₃.", "With spin–orbit coupling a gap in r²SCAN is usually too narrow, unless the bands are inverted, so it needn't be nearer the real one than the gap without."], "caution": "Some of these results are doubtful; see the notes after them.", "structure": {"cell": {"a": 6.34}, "sites": [["Bi", "4a", 0.3709, 0.3709, 0.3709], ["Rh", "4a", 0.0127, 0.0127, 0.0127], ["Se", "4a", 0.6219, 0.6219, 0.6219]], "relaxed_in": "r²SCAN", "starting_structure": "a calculated one from the Materials Project"}, "values": {"host_band_gap_eV": 0.7, "stable_charges": [1, 0], "transition_levels": [{"charges": "+1/0", "above_valence_band_eV": 0.68, "below_conduction_band_eV": 0.02, "kind": "shallow donor"}]}, "ground_state": {"method": "r²SCAN", "program": "our DFT code", "energy_above_hull_meV_per_atom": 0, "magnetic_order": "none"}, "notes_on_the_results": {"notes": ["Charges from +1 to −1 were calculated, in a supercell of 48 atoms whose images lie 11.0 Å apart. There, at one k-point, VASP relaxed twelve defect structures with PBEsol, and then, with r²SCAN, the best at each charge that the defect held. A relaxation stops, often at its first step in the second functional, once it is predicted to gain under 4 meV more in the first or 8 meV in the second, and that gain is counted. One that runs out of steps may have up to 50 meV left. The size correction (after Kumagai and Oba) uses a static permittivity of 35.", "VASP then ran HSE06 on two of the defect's structures and on the perfect cell, with the atoms held. Those are the states that were stable in r²SCAN or might become so, and the hybrid hasn't tested any other charge. The valence-band top is the perfect cell's highest level, moved by r²SCAN's step from its k-point to the true top, and the gap of 0.7 eV is HSE06's by our DFT code. These values leave out spin–orbit coupling, which narrows the ground state's gap by 0.11 eV.", "As the Fermi level rises through the gap, the defect's charge goes from +1 to 0. (+1/0) is shallow: no deeper state of its electron was found, and a hydrogen-like model with a calculated band mass of 2.1 free-electron masses binds it by roughly 0.023 eV. No negative state was found to be stable in the gap.", "Counting from the valence-band top, the study from r²SCAN's energies, in the same gap, has (+1/0) shallow, about 0.023 eV from its own band's edge by a hydrogen-like model.", "At a charge of +1, it has 1 Rh at 1.57 Å.", "In HSE06 some of the charge is in a band at a charge of 0, so that state is left out.", "These further numbers aren't settled. A state at a charge of 0 isn't counted, since some of the charge is in a band. If it is counted, then by HSE06's own states, at +1 and 0, (+1/0) lies 0.10 eV below the conduction-band bottom. The energy of so spread an electron depends on the cell. At its one k-point, the perfect crystal's lowest empty level lies 0.13 eV above the conduction-band bottom, and the electron gains up to 0.13 eV by exchange with itself."]}, "run_times": {"this_property": ["Our DFT code, HSE06 single point with band energies (12 atoms, 54 k-points, bands at 4 k-points): 3.2 min on 16 vCPUs (Intel Xeon).", "Our DFT code, HSE06 single point (12 atoms, 54 k-points): 29 s on 16 vCPUs (Intel Xeon).", "Our DFT code, r²SCAN single point with band energies (12 atoms, 5×5×5 k-mesh, bands at 4 k-points): 16 s on 4 vCPUs (Intel Xeon).", "Our DFT code, r²SCAN DFPT Γ-point phonons, permittivity and Born charges with their ground state (12 atoms, 250 k-points, 360-point k-mesh for the field's response in a reduced basis): 33 min on 16 vCPUs (Intel Xeon).", "pydefect, finite-size charge corrections, 13 runs: 2 s each on 4 vCPUs (AMD EPYC), summing to 26 s.", "Its runs, timed or not, include those on the perfect crystal, and the semilocal search for the defect's structures."]}}